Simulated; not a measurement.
{"formula": "HfTiNiIr", "space_group": "F-43m", "property": "relaxed structure and formation energy", "method": {"name": "r²SCAN", "program": "dft", "known_error": "On alloys and other crystals with few anions or none in our tests, it missed measured formation enthalpies by 0.05 eV per atom and volumes by 1.5% on average. Its competing phases and elements may have used any of our builds. Put on one zero, their energies agreed within 0.13 meV per atom in nine of ten, but about one magnetic run in fifty ended in another state."}, "notes": ["A learned potential took the relaxation's first steps, and DFT finished it. No distortion of lower symmetry was looked for, except any that an order of spins or orbitals brings, so the crystal may be unstable against one.", "The values with spin–orbit coupling rest on a further run, with no atom moved. All the others leave it out.", "The hull is built from a list of measured and predicted phases of these elements, in the same method. Most of those were relaxed by a learned potential and then loosely by DFT, which in a few left the potential's cell as it was.", "In our tests the cohesive energies of 22 transition metals missed by 0.4 eV per atom on average, and a compound carries its elements' errors in proportion.", "The states at the Fermi level are averaged over about 0.1 eV.", "Our list of phases has no other structure of this formula, so none was compared."], "structure": {"cell": {"a": 6.283}, "sites": [["Hf", "4a", 0, 0, 0], ["Ti", "4b", 0.5, 0.5, 0.5], ["Ni", "4c", 0.25, 0.25, 0.25], ["Ir", "4d", 0.75, 0.75, 0.75]], "relaxed_in": "r²SCAN", "before_relaxation": {"source": "a calculated one from the Alexandria database", "space_group": "F-43m", "cell": {"a": 6.317}, "sites": [["Hf", "4a", 0, 0, 0], ["Ti", "4b", 0.5, 0.5, 0.5], ["Ni", "4c", 0.25, 0.25, 0.25], ["Ir", "4d", 0.75, 0.75, 0.75]]}}, "values": {"formation_energy_eV_per_atom": -0.666, "energy_above_hull_meV_per_atom": 90, "cohesive_energy_eV_per_atom": 6.37, "band_gap_eV": 0.0, "states_at_fermi_level_per_eV_per_atom": 0.93, "unenhanced_sommerfeld_coefficient_mJ_per_K2_per_mol_of_atoms": 2.19, "density_g_per_cm3": 12.78, "volume_Å3_per_atom": 15.5, "magnetic_order": "none", "formation_energy_with_spin_orbit_eV_per_atom": -0.674, "band_gap_with_spin_orbit_eV": 0.0, "states_at_fermi_level_with_spin_orbit_per_eV_per_atom": 0.91, "dimensions_of_bonding": 3, "is_polar": false, "nearest_neighbours_Å": {"Hf–Ir": 2.72, "Hf–Ni": 2.72, "Ti–Ni": 2.72}, "neighbours": {"Hf": "4 Ni at 2.72 Å, 4 Ir at 2.72 Å and 6 Ti at 3.14 Å", "Ti": "4 Ni at 2.72 Å, 4 Ir at 2.72 Å and 6 Hf at 3.14 Å", "Ni": "4 Hf at 2.72 Å, 4 Ti at 2.72 Å and 6 Ir at 3.14 Å", "Ir": "4 Hf at 2.72 Å, 4 Ti at 2.72 Å and 6 Ni at 3.14 Å"}, "lowest_mixture_of_other_formulas": [{"formula": "Hf3Ti2Ir3", "space_group": "P6_3/mcm", "share_of_atoms": 0.667, "formation_energy_eV_per_atom": -0.902, "structure_is_by_analogy": true}, {"formula": "TiNi3", "space_group": "P6_3/mmc", "share_of_atoms": 0.333, "formation_energy_eV_per_atom": -0.465, "structure_is_from": "the Materials Project"}], "energy_above_that_mixture_meV_per_atom": 90}, "notes_on_the_results": {"notes": ["The formation energy is relative to hcp Hf, ω-Ti (lower in r²SCAN than its usual form), ferromagnetic fcc Ni and fcc Ir.", "No lower state came from starting with parallel or opposed spins. The first, coarse run had moments, which died in the relaxation."]}, "run_times": {"relaxation_and_ground_state": ["The learned potential PET-OMat, first guess at the structure, which DFT may not use (4 atoms): 7 s on 4 vCPUs (AMD EPYC).", "r²SCAN single point, 14 runs: from 5 s (4 atoms, 8×8×8 k-mesh, light settings) to 28 s (8 atoms, 256 k-points, spin-polarised, light settings) on 4 vCPUs, summing to 2.4 min.", "r²SCAN relaxation, 3 runs (4 atoms, 4 steps): from 10 s to 14 s (both of those: 9×9×9 k-mesh, spin-polarised) on 4 vCPUs (AMD EPYC), summing to 37 s.", "r²SCAN single point with band energies (4 atoms, 9×9×9 k-mesh, bands at 132 k-points): 9 s on 4 vCPUs (AMD EPYC).", "r²SCAN single point with density of states (4 atoms, 13×13×13 k-mesh): 10 s on 4 vCPUs (AMD EPYC).", "r²SCAN+SOC single point with density of states (4 atoms, 13×13×13 k-mesh): 9 s on 16 vCPUs (AMD EPYC).", "Together these used 16 vCPU-minutes."]}}